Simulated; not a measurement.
{"formula": "Pd13Pt2", "space_group": "P-1", "property": "Bader charges", "method": {"name": "r²SCAN, with Bader's analysis of the density", "program": "our DFT code", "known_error": "In our tests on over 100 crystals, our DFT code's and VASP's mean charges of an element differed by 0.01 e in the median, and by about 0.3 e at most, in perchlorates, where our DFT code's match a calculation with all the electrons."}, "notes": ["A Bader charge is not an oxidation state: in a salt it's usually smaller, and in an alloy it also counts how the atoms share the space.", "Our own script averages the atoms' charges, and gives any maximum of the density on a bond between two like atoms of a non-metal or metalloid to those atoms.", "Electrons between the atoms, as in an electride, count as an atom's unless the density has a maximum there.", "The values leave out spin–orbit coupling.", "The remaining notes are on the crystal's structure and ground state.", "The magnetic orders were compared without spin–orbit coupling, which is strong on Pt, and can change which is lowest.", "r²SCAN can give a metal moments that are too large, or that the real one lacks, and can choose the wrong order."], "values": {"mean_charges_e": {"Pd": 0.03, "Pt": -0.19}, "mean_basin_volumes_Å3": {"Pd": 14.8, "Pt": 16.7}}, "structure": {"cell": {"a": 6.192, "b": 6.193, "c": 6.781, "alpha": 68.56, "beta": 68.59, "gamma": 84.3}, "sites": [["Pd", "1a", 0, 0, 0], ["Pd", "2i", 0.0672, 0.7331, 0.4026], ["Pd", "2i", 0.1328, 0.466, 0.8017], ["Pd", "2i", 0.2003, 0.201, 0.1993], ["Pd", "2i", 0.2677, 0.9344, 0.5993], ["Pd", "2i", 0.3338, 0.6678, 0.001], ["Pd", "2i", 0.3998, 0.4006, 0.4017], ["Pt", "2i", 0.4659, 0.1325, 0.8012]], "relaxed_in": "r²SCAN", "starting_structure": "a calculated one from the Alexandria database"}, "ground_state": {"method": "r²SCAN", "program": "our DFT code", "energy_above_hull_meV_per_atom": 3, "magnetic_order": "ferromagnetic"}, "run_times": {"this_property": ["Our DFT code, r²SCAN single point with Bader charges (15 atoms, 384 k-points, spin-polarised): 2.3 min on 16 vCPUs (AMD EPYC)."]}}